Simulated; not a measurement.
{"formula": "Nb3PSe3", "space_group": "P6_3/m", "property": "optical response and colour of a metal", "method": {"name": "r²SCAN", "program": "dft", "known_error": "In our tests on 21 metals, its reflectance near 633 nm missed the measured one by 4 percentage points in the median, but by 19 to 28 in copper, TiN and AuAl₂, and in an earlier test by 38 in VN."}, "notes": ["The spectrum is that of independent particles, without local fields or spin–orbit coupling. The free electrons' damping isn't calculated, but taken as 0.1 eV. The transitions between bands are smeared by 0.1 eV, and their lifetimes, which would smooth peaks and dips, are left out.", "A reflectance is a flat surface's at normal incidence, and the colour is that of its mirror reflection in daylight. They and ε are means over polarisations. The film is free-standing and has that mean ε, and the sunlight is AM1.5G. The sphere is far smaller than the wavelength, and a value for a range is a mean over photon energy. The dip is the lowest clear local minimum from 390 to 750 nm, and its place is only rough.", "The lowest plasmon is taken as the first energy at which ε₁ rises through zero with an ε₂ under 2, or under 5 if that zero is sharp. The strongest peak of energy loss can lie far higher. Over 8 eV ε₁ often grazes zero, so the plasmon can be many eV wide, and another zero could have counted. Its energy hasn't been tested against measurement."], "values": {"unscreened_plasma_energy_of_free_electrons_eV": 2.02, "least_unscreened_plasma_energy_over_polarisations_eV": 1.63, "polarisation_of_plasmon_and_onset": "along c", "lowest_plasmon_eV": 20.44, "interband_onset_eV": null, "reflectance_percent": {"450 nm": 39, "550 nm": 39, "633 nm": 41, "650 nm": 44}, "permittivity_at_633_nm": {"ε1": 2.6, "ε2": 11}, "dip_in_reflectance": {"wavelength_nm": 400, "reflectance_percent": 30}, "interband_ε2": {"0.5 eV": 33, "0.75 eV": 19, "1 eV": 19, "1.25 eV": 22, "1.5 eV": 23, "2 eV": 11, "3 eV": 7.4, "5 eV": 8.6}, "colour_CIELAB": {"L*": 69, "a*": 0, "b*": 2, "C*": 2}, "sunlight_absorbed_by_an_opaque_piece_percent": 54, "daylight_through_a_10_nm_film_percent": 37, "width_of_hyperbolic_range_eV": 0.0, "absorption_of_a_small_sphere_in_water_um2_per_um3": {"400 to 700 nm": 18, "700 to 1350 nm": 5.6}, "mean_interband_ε2_from_800_to_2500_nm": 21}, "structure": {"cell": {"a": 9.963, "c": 3.441}, "sites": [["Nb", "6h", 0.4996, 0.1278, 0.25], ["P", "2c", "1/3", "2/3", 0.25], ["Se", "6h", 0.3391, 0.2878, 0.25]], "relaxed_in": "r²SCAN", "starting_structure": "a guess, made by putting other elements into another crystal's structure, and relaxing or resizing it with learned potentials"}, "ground_state": {"method": "r²SCAN", "program": "dft", "energy_above_hull_meV_per_atom": 4, "magnetic_order": "none"}, "notes_on_the_results": {"notes": ["The free electrons' plasma energy is 2.02 eV (1.6 across c and 2.6 along c). The plasmon is given for light polarised along c, where the crystal conducts best. That polarisation's ε₁ first rises through zero at 0.98 eV, but with an ε₂ of 16 that is too damped to count as a plasmon. The lowest zero that is sharp, or has little loss, is the plasmon at 20.44 eV.", "Up to 8 eV, the mean ε₂ of the transitions between bands has local peaks of 23 at 1.5 eV and 12 at 4.0 eV. For light polarised along c, the ε₂ of the transitions between bands is already over 1 at 0.3 eV, the lowest energy that is looked at, so no onset is given. A clear window, in which it stays under 1 just above the plasmon, is looked for only where the plasmon lies under 5 eV.", "Between 0.5 and 5 eV, a small sphere of it in water absorbs with its most prominent peak at 2.86 eV, where its cross-section for each volume is 26 μm² per μm³ and ε is 1.5 + 7.4i for the polarisation that absorbs most. By 5 eV that cross-section has risen further, to 44. The sphere's plasmon needs ε₁ near −3.5 and a small ε₂.", "From 4.15 eV to 6.51 eV, ε₁ is negative for one polarisation and positive for another, and that is the widest of several such stretches. But to count as hyperbolic it has to be larger in size than ε₂ in both, and no such range is 0.05 eV wide. Within that stretch it comes nearest at 5.00 eV, where ε is 4.7 + 9.0i across c and −2.7 + 7.8i along c."]}, "run_times": {"this_property": ["r²SCAN single point with independent-particle optics (14 atoms, 325 k-points, 208 bands, k·p interpolation between the k-points): 1.9 min on 4 vCPUs (AMD EPYC)."]}}